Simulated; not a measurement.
{"formula": "BaRuB", "space_group": "P4/nmm", "property": "orbital make-up of the electronic states", "method": {"name": "r²SCAN+rVV10, with Löwdin's projections of the states", "program": "our DFT code", "known_error": "In our tests on 61 crystals, our DFT code and VASP agreed within 0.05 eV on a centre and 1 point on a share nine times in ten, but another choice of orbitals often changes a share by 10 to 60% of itself, and typically moves a centre by 0.1 eV, or by 0.3 for an early metal's d and 0.7 for a metal's p."}, "notes": ["Our DFT code projects the states on free atoms' orbitals, made orthogonal by Löwdin's method, and our own script averages over energy, so counts and shares are approximate.", "The remaining notes are on the crystal's structure and ground state.", "r²SCAN+rVV10 can give a metal moments that are too large, or that the real one lacks, and can choose the wrong order."], "caution": "The crystal's structure or ground state is in some doubt; see the notes after the results.", "values": {"filled_shells": null, "shares_at_the_fermi_level_percent": null}, "structure": {"origin_choice": 2, "cell": {"a": 4.048, "c": 9.238}, "sites": [["Ba", "2c", 0.25, 0.25, 0.2788], ["Ru", "2a", 0.75, 0.25, 0], ["B", "2c", 0.25, 0.25, 0.9347]], "relaxed_in": "r²SCAN+rVV10", "starting_structure": "a calculated one from the Alexandria database"}, "ground_state": {"method": "r²SCAN+rVV10", "program": "our DFT code", "energy_above_hull_meV_per_atom": 0, "magnetic_order": "ferromagnetic", "kind_of_order_is_decided_in_this_method": false}, "notes_on_the_results": {"notes": ["A run for this analysis departs from the ground state's: a moment differs by 0.78 μB. So one of the two isn't converged, or they are in different states. For that reason its figures, which follow, don't count as the crystal's values. Filled states per atom, of the shells that this analysis covers, with their centre, and in brackets their mean energies around the 10% and the 90% mark: Ba 5p, 6.0 electrons at −14.16 eV (−14.48 to −13.88); Ru 4d, 7.4 electrons at −2.69 eV (−5.71 to −0.67); B 2p, 2.4 electrons at −3.34 eV (−5.51 to −1.41). Energies are from the Fermi level, and states are counted down to −12 eV, or −17 for Ba 5p and B 2p. A shell may have gaps between its marks, and a little weight in a distant band can pull either one far out.", "A run for this analysis departs from the ground state's: a moment differs by 0.78 μB. So one of the two isn't converged, or they are in different states. For that reason its figures, which follow, don't count as the crystal's values. States at the Fermi level, per eV and per atom of each element: Ba 5d 0.737, Ru 4d 0.418 and B 2p 0.191. So the states there are 46% Ba 5d, 26% Ru 4d, 12% B 2p and 16% in other orbitals. The d shell of Ba is wide enough to take in part of its neighbours' states, so its share can be too high. All the states, of both spins, per eV and atom: 0.534 at the Fermi level. Below it they average 0.937 over 0.3 eV and 0.614 over 1.5 eV, and above it 0.892 and 0.637. Averaged over about 0.1 eV, the curve that gives those means has 1.038 at its own Fermi level, so the figures at the Fermi level depend much on how the states are smeared and sampled. Within 1.5 eV of the Fermi level, and averaged over about 0.1 eV, that density is highest (1.24) at the lower end of that range. It is lowest (0.30) at +0.50 eV.", "The remaining notes are on the crystal's structure and ground state.", "The magnetic order is undecided, since a rougher run with opposed spins, which are slight within the atomic spheres, ended near or below parallel spins and wasn't followed up."]}, "run_times": {"this_property": ["Our DFT code, r²SCAN+rVV10 single point with density of states, 8 runs (6 atoms, 1,792-point k-mesh for the density of states, spin-polarised): from 38 s (324 k-points) to 58 s (1,014 k-points) on 16 vCPUs (AMD EPYC), summing to 6.3 min.", "Of these, the runs added for the analysis of the shells (methods run: r²SCAN+rVV10) used 50 vCPU-minutes.", "Of these, the runs added for the analysis of the Fermi level (methods run: r²SCAN+rVV10) used 51 vCPU-minutes.", "A calculation may also rest on runs that weren't added for it."]}}